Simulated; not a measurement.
{"formula": "CaRhGa6", "space_group": "P4/mmm", "property": "Bader charges", "method": {"name": "r²SCAN, with Bader's analysis of the density", "program": "our DFT code", "known_error": "In our tests on over 100 crystals, our DFT code's and VASP's mean charges of an element differed by 0.01 e in the median, and by about 0.3 e at most, in perchlorates, where our DFT code's match a calculation with all the electrons."}, "notes": ["Sites are numbered by element in the order of the structure's list, and are given only where an element's atoms differ by 0.05 e or more.", "A Bader charge is not an oxidation state: in a salt it's usually smaller, and in an alloy it also counts how the atoms share the space.", "Our own script averages the atoms' charges, and gives any maximum of the density on a bond between two like atoms of a non-metal or metalloid to those atoms.", "Electrons between the atoms, as in an electride, count as an atom's unless the density has a maximum there."], "structure": {"cell": {"a": 4.216, "c": 8.312}, "sites": [["Ca", "1a", 0, 0, 0], ["Rh", "1b", 0, 0, 0.5], ["Ga", "2h", 0.5, 0.5, 0.1456], ["Ga", "4i", 0, 0.5, 0.332]], "relaxed_in": "r²SCAN", "starting_structure": "a calculated one from the Open Quantum Materials Database"}, "values": {"mean_charges_e": {"Ca": 1.39, "Rh": -1.05, "Ga": -0.06}, "charges_of_unlike_sites_e": {"Ga1": -0.6, "Ga2": 0.22}, "mean_basin_volumes_Å3": {"Ca": 14.6, "Rh": 20.2, "Ga": 18.8}}, "ground_state": {"method": "r²SCAN", "program": "our DFT code", "energy_above_hull_meV_per_atom": 13, "magnetic_order": "none"}, "run_times": {"this_property": ["Our DFT code, r²SCAN single point with Bader charges (8 atoms, 576 k-points): 22 s on 4 vCPUs (AMD EPYC)."]}}